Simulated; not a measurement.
{"formula": "Sr2Rh3PdBi4", "space_group": "P-4m2", "property": "electric field gradients and quadrupole couplings", "method": {"name": "r²SCAN+rVV10", "program": "our DFT code", "known_error": "In our tests on 74 crystals, 83 quadrupole couplings of various elements lay typically 10% from the measured ones, and within 25% four times in five, though small ones can be far off."}, "notes": ["The gradients are for atoms at rest. Vzz is the tensor's principal value of largest size. A coupling is the size of eQVzz/h, for the isotope's tabulated quadrupole moment Q (Stone, IAEA, INDC(NDS)-0833, 2021, and for Bi arXiv:2503.19488). A site's number counts its element's sites in the structure's order. The gradients are calculated with harder PAW data than usual, which can change the gradients at elements other than Bi by about a tenth.", "Spin–orbit coupling is left out, which can move the gradients at and beside Bi. In our tests it moved some heavy elements' by next to nothing, and Bi's in Bi₂Se₃ by over half.", "The gradient at Pd is what is left of large parts that cancel. In our repeats of gradients over 0.3 × 10²¹ V/m² that passed our other checks, our DFT code's and VASP's sizes differed by over a quarter at 3 of 36 sites of Pd and 12 of 55 of Pt."], "caution": "Some of these results are doubtful; see the notes after them.", "values": {"sites": {"Sr": {"Vzz_1e21_V_per_m2": -0.55, "asymmetry": 0.32, "isotope": "87Sr", "quadrupole_coupling_size_MHz": 4.05, "highest_NQR_line_MHz": 0.669}, "Rh1": {"Vzz_1e21_V_per_m2": 1.65, "asymmetry": 0.0}, "Rh2": {"Vzz_1e21_V_per_m2": -1.37, "asymmetry": 0.28}, "Pd": {"Vzz_1e21_V_per_m2": 3.7, "asymmetry": 0.0, "isotope": "105Pd", "quadrupole_coupling_size_MHz": 59.1, "highest_NQR_line_MHz": 17.7}, "Bi1": {"Vzz_1e21_V_per_m2": -30.7, "asymmetry": 0.0, "Vzz_axis": "along c", "isotope": "209Bi", "quadrupole_coupling_size_MHz": 313, "highest_NQR_line_MHz": 52.2}, "Bi2": {"Vzz_1e21_V_per_m2": -33.3, "asymmetry": 0.0, "Vzz_axis": "along c", "isotope": "209Bi", "quadrupole_coupling_size_MHz": 339, "highest_NQR_line_MHz": 56.6}, "Bi3": {"Vzz_1e21_V_per_m2": 7.78, "asymmetry": 0.12, "Vzz_axis": "at right angles to c", "isotope": "209Bi", "quadrupole_coupling_size_MHz": 79.4, "highest_NQR_line_MHz": 13.2}}}, "structure": {"cell": {"a": 4.79, "c": 10.507}, "sites": [["Sr", "2g", 0, 0.5, 0.2446], ["Rh", "1a", 0, 0, 0], ["Rh", "2g", 0, 0.5, 0.6228], ["Pd", "1b", 0.5, 0.5, 0], ["Bi", "1c", 0.5, 0.5, 0.5], ["Bi", "1d", 0, 0, 0.5], ["Bi", "2g", 0, 0.5, 0.8752]], "relaxed_in": "r²SCAN+rVV10", "starting_structure": "a calculated one from the Alexandria database"}, "ground_state": {"method": "r²SCAN+rVV10", "program": "our DFT code", "energy_above_hull_meV_per_atom": 32, "magnetic_order": "none"}, "repeats": [{"of": "a calculation of field gradients", "report": ["Electric field gradients at Bi, by VASP in r²SCAN+rVV10, for the crystal at rest. Vzz is the tensor's principal value of largest size, in 10²¹ V/m², and η its asymmetry. C_Q is the size of eQVzz/h, for ²⁰⁹Bi, which has spin 9/2 and Q = −422 mb. Every atom is held where it was in our DFT code's calculation of the field gradients.", "Bi1: Vzz = −28.0 along c and η = 0, so ²⁰⁹Bi has C_Q = 286 MHz and its highest NQR line at 47.7 MHz.", "Bi2: Vzz = −30.4 along c and η = 0, so ²⁰⁹Bi has C_Q = 310 MHz and its highest NQR line at 51.7 MHz.", "Bi3: Vzz = +6.56 at right angles to c and η = 0.07, so ²⁰⁹Bi has C_Q = 66.9 MHz and its highest NQR line at 11.2 MHz.", "Of these sites Bi2 counts, since its gradient is the largest.", "Vzz at other sites: Sr −0.56, Rh1 +1.71, Rh2 −1.19, Pd +3.47.", "Spin–orbit coupling is left out, which can move the gradients at and beside Bi.", "In our tests in r²SCAN, gradients of over 10²¹ V/m² differed between the two codes by 2.5% in the median, and by 14% or more at one site in ten. At Bi, our DFT code's come from harder PAW data than its usual ones.", "The number of sites follows from the structure, which the repeat holds, so it isn't checked."]}], "notes_on_the_results": {"notes": ["By Löwdin's projections, Bi1's p orbital along the axis of Vzz holds 1.22 electrons, and the two across it 1.02 each on average; Bi2's p orbital along the axis of Vzz holds 1.22 electrons, and the two across it 1.01 each on average; Bi3's p orbital along the axis of Vzz holds 1.15 electrons, and the two across it 1.11 each on average. These counts move charge from anions to cations, so they compare only between sites with like neighbours, and to about 0.03 electron. In our tests such counts followed large changes of a gradient, but not always those of about 10%.", "At Sr, Rh1, Rh2 and Pd, a coarser mesh of k-points may change the gradient by up to a quarter, or by 0.04 × 10²¹ V/m² where it is small."]}, "run_times": {"this_property": ["Our DFT code, r²SCAN+rVV10 single point with electric field gradients, 2 runs (10 atoms, 800 eV cutoff): 56 s (768 k-points) and 82 s (1,620 k-points) on 16 vCPUs (AMD EPYC).", "Our DFT code, r²SCAN+rVV10 single point (10 atoms, 384 k-points): 61 s on 4 vCPUs (AMD EPYC).", "Together these used 41 vCPU-minutes."]}}